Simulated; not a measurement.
{"formula": "BaSr2Fe2O6", "space_group": "I4/mmm", "property": "magnetic ordering temperature, exchange couplings and magnons", "method": {"name": "r²SCAN linear response, with a classical Monte Carlo", "program": "The DFT code and UppASD 6.0.2", "known_error": "On insulators it came within a fifth of the measured ordering temperature for 10 of 16 in our first test, but within a quarter for only 3 of 11 in a second, where it gave 0.5 to 5 times the measured one."}, "notes": ["The spins are turned slightly, with all the electrons free to relax, and the energy is mapped on E = −Σ J e·e over pairs of unit vectors, so a positive J favours parallel spins.", "The magnons are from linear spin-wave theory without anisotropy.", "The response is on a k-mesh of 100 points, with 232 empty bands and a smearing of 0.05 eV.", "The response leaves out the U with which the crystal was relaxed.", "The Curie–Weiss temperature is much rougher than an ordering temperature, and can have the wrong sign where couplings compete.", "A coupling's neighbours are the number of such pairs that an atom of its first site has, on average.", "With the same couplings, quantum spins S would have mean-field and Curie–Weiss temperatures (S + 1)/S times as large as these classical ones.", "For Cr, Mn, Fe and Ni, r²SCAN's couplings are about 1.1 to 1.7 times too strong (judging by Alaei et al., arXiv:2504.15764). Classical spins order too low, which partly hides that in the temperature.", "An element's sites are numbered as they come in the structure.", "The remaining notes are on the crystal's structure and ground state.", "In our tests on oxides, the gap in r²SCAN with a U missed measured ones by 0.5 eV on average, and was about as often too wide as too narrow.", "r²SCAN+U can choose the wrong magnetic order, or give one to a crystal that really has none."], "caution": "Some of these results are doubtful; see the notes after them.", "values": {"neel_temperature_K": 392, "mean_field_temperature_K": 795, "curie_weiss_temperature_K": -766, "model_keeps_the_order": true, "magnon_bandwidth_meV": 89, "fastest_magnon_speed_km_per_s": 37, "slowest_magnon_speed_km_per_s": 1.8, "mean_spins_with_what_they_induce_μB": {"Fe": 4.69}, "chief_couplings": [{"pair": "Fe–Fe", "distance_Å": 3.93, "neighbours": 4, "spins": "opposed", "J_meV": -49.2}, {"pair": "Fe–Fe", "distance_Å": 4.51, "neighbours": 1, "spins": "opposed", "J_meV": -3.9}, {"pair": "Fe–Fe", "distance_Å": 5.56, "neighbours": 4, "spins": "parallel", "J_meV": 1.0}, {"pair": "Fe–Fe", "distance_Å": 6.48, "neighbours": 4, "spins": "half opposed", "J_meV": -0.26}]}, "structure": {"cell": {"a": 3.929, "c": 20.738}, "sites": [["Ba", "2a", 0, 0, 0], ["Sr", "4e", 0, 0, 0.1823], ["Fe", "4e", 0, 0, 0.3912], ["O", "4e", 0, 0, 0.3008], ["O", "8g", 0, 0.5, 0.0915]], "relaxed_in": "r²SCAN+U (U = 2.5 eV on Fe)", "starting_structure": "a calculated one from the Open Quantum Materials Database"}, "ground_state": {"method": "r²SCAN+U", "program": "dft", "energy_above_hull_meV_per_atom": 29, "magnetic_order": "antiferromagnetic"}, "notes_on_the_results": {"notes": ["In this calculation it is an insulator. The moment on O1 (0.22 μB) counts as induced, and not as a spin.", "All of one atom's couplings add up to: Fe +206 meV. In such a sum each counts as positive where it favours this order. The model fades them out between 7 and 14 Å, and each sum is of the faded ones, though the chief couplings are given whole. In the model, parallel spins lie 202 meV per spin above this order, with the structure held.", "In the model this order is stable against every small turn, so no spiral, canting or other order lies lower.", "In one direction its order has next to no stiffness, since its layers or chains are hardly coupled or since couplings cancel, and a lone layer or chain of such spins never quite orders. So the Monte Carlo's figure is only an estimate: the temperature at which the order spreads across the finite sample that was simulated, or across one of its layers. Whether and where the real crystal orders would depend on its anisotropy and on quantum fluctuations, which are left out."]}, "run_times": {"this_property": ["r²SCAN single point (22 atoms, 48 k-points, spin-polarised, light settings): 19 s on 4 vCPUs (AMD EPYC).", "r²SCAN single point with exchange couplings (22 atoms, 100 k-points, spin-polarised): 7.9 min on 16 vCPUs (AMD EPYC).", "UppASD, classical Heisenberg Monte Carlo temperature scan with the model's ground state and spin waves (4 spins and 274 couplings per cell, supercells of some thousands of spins): 54 s on 16 vCPUs (AMD EPYC).", "Together these used 2.4 vCPU-hours."]}}